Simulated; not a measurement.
{"formula": "AuOsBr6", "space_group": "C2/m", "property": "Bader charges", "method": {"name": "r²SCAN+rVV10, with Bader's analysis of the density", "program": "our DFT code", "known_error": "In our tests on over 100 crystals, our DFT code's and VASP's mean charges of an element differed by 0.01 e in the median, and by about 0.3 e at most, in perchlorates, where our DFT code's match a calculation with all the electrons."}, "notes": ["Sites are numbered by element in the order of the structure's list, and are given only where an element's atoms differ by 0.05 e or more.", "A Bader charge is not an oxidation state: in a salt it's usually smaller, and in an alloy it also counts how the atoms share the space.", "Our own script averages the atoms' charges, and gives any maximum of the density on a bond between two like atoms of a non-metal or metalloid to those atoms.", "The values leave out spin–orbit coupling.", "The remaining notes are on the crystal's structure and ground state.", "Without a U, the gap in r²SCAN+rVV10 of a compound with moments on an open d shell can be several times too narrow.", "The magnetic orders were compared without spin–orbit coupling, which is strong on Os, and can change which is lowest.", "r²SCAN+rVV10 can choose the wrong magnetic order, or give one to a crystal that really has none."], "caution": "The crystal's structure or ground state is in some doubt; see the notes after the results.", "values": {"mean_charges_e": {"Au": 0.45, "Os": 1.11, "Br": -0.26}, "charges_of_unlike_sites_e": {"Br1": -0.32, "Br2": -0.23}, "mean_basin_volumes_Å3": {"Au": 22.0, "Os": 15.4, "Br": 31.8}}, "structure": {"cell": {"a": 6.825, "b": 10.77, "c": 6.763, "beta": 113.48}, "sites": [["Au", "2a", 0, 0, 0], ["Os", "2d", 0, 0.5, 0.5], ["Br", "4i", 0.2855, 0, 0.7127], ["Br", "8j", 0.2419, 0.3394, 0.7458]], "relaxed_in": "r²SCAN+rVV10", "starting_structure": "a calculated one from the Alexandria database"}, "ground_state": {"method": "r²SCAN+rVV10", "program": "our DFT code", "energy_above_hull_meV_per_atom": 18, "magnetic_order": "antiferromagnetic"}, "notes_on_the_results": {"notes": ["The remaining notes are on the crystal's structure and ground state.", "In its magnetic order, a distortion shifts atoms by up to 0.02 Å, which is averaged out in the structure that is given.", "The ground state's band edges weren't searched for again with spin–orbit coupling, so its gap with that may be too wide."]}, "run_times": {"this_property": ["Our DFT code, r²SCAN+rVV10 single point with Bader charges (32 atoms, 72 k-points, spin-polarised): 2.5 min on 16 vCPUs (Intel Xeon)."]}}